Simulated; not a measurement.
{"formula": "Zr2Cr3Mn", "space_group": "C2/m", "property": "magnetic ground state among collinear orders", "method": {"name": "r²SCAN", "program": "dft", "known_error": "On metals of V to Ni other than oxides and halides in our tests, it told rightly whether a magnet has a net moment or is an antiferromagnet in 82 of 96, made strong magnets' net moments 14% too large on average, and gave moments to 13 of 22 that have no magnetic order. Its competing phases and elements may have used any of our builds. Put on one zero, their energies agreed within 0.13 meV per atom in nine of ten, but about one magnetic run in fifty ended in another state."}, "notes": ["The moments are spins alone, and a site's is that within a sphere whose radius is about 0.4 of its atom's shortest bond.", "A label such as Cr2 counts that element's sites, in the structure's order.", "The polarisation is averaged over about 0.1 eV.", "Moments that are too large can reverse the polarisation's sign, as they do in iron.", "r²SCAN puts the magnetic metals Cr, Fe and Co too low in energy beside many of their compounds, so one that has been made can seem unstable, most of all where that element is among its competing phases.", "In our tests r²SCAN made most magnetic metals' net moments too large, a few by over half. A weak moment can be several times too large, and even a large one may not be real.", "r²SCAN's large moments on Cr made several metals' volumes over 5% too large in our tests."], "caution": "Some of these results are doubtful; see the notes after them.", "structure": {"cell": {"a": 8.769, "b": 5.373, "c": 5.32, "beta": 127.34}, "sites": [["Zr", "4i", 0.3749, 0, 0.6242], ["Cr", "2a", 0, 0, 0], ["Cr", "4e", 0.25, 0.25, 0], ["Mn", "2c", 0, 0, 0.5]], "relaxed_in": "r²SCAN", "starting_structure": "a calculated one from the Alexandria database"}, "values": {"magnetic_order": "ferrimagnetic", "kind_of_order_is_decided_in_this_method": true, "net_moment_μB_per_formula_unit": 0.02, "magnetisation_T": 0.002, "site_moments_μB": {"Cr2": -2.7, "Cr1": 2.64, "Mn": 3.11}, "spin_polarisation_at_fermi_level_percent": 0, "list_of_orders": [{"order": "the ground state's order (spins opposed in 2/3 of the Cr–Mn pairs at 2.60 Å and none of the Mn–Mn pairs at 5.20 Å)", "energy_meV_per_magnetic_atom": -369}, {"order": "spins opposed in half of the Cr–Mn pairs at 2.60 Å and all of the Mn–Mn pairs at 5.20 Å", "energy_meV_per_magnetic_atom": -285}, {"order": "spins opposed in 1/3 of the Cr–Mn pairs at 2.60 Å and none of the Mn–Mn pairs at 5.20 Å", "energy_meV_per_magnetic_atom": -285}, {"order": "Cr opposed to Mn (spins opposed in all of the Cr–Mn pairs at 2.60 Å and none of the Mn–Mn pairs at 5.20 Å)", "energy_meV_per_magnetic_atom": -205}, {"order": "parallel spins on Cr and Mn with Zr opposed (2.0 μB on Cr)", "energy_meV_per_magnetic_atom": 0}]}, "ground_state": {"method": "r²SCAN", "program": "dft", "energy_above_hull_meV_per_atom": 76}, "notes_on_the_results": {"notes": ["By their coarse meshes of k-points, the list's energies can be several meV off.", "The crystal's relaxation began in space group R-3m with 6 atoms in the primitive cell, and didn't keep that symmetry.", "Spins are opposed in all of the Cr1–Cr2 pairs at 2.57 Å and in all of the Cr2–Mn pairs at 2.57 Å.", "This is the lowest state found from 23 collinear starts. The list's distances and energies, per Cr or Mn atom, are from rougher runs with fewer k-points, on one structure from earlier in the search, far from the final one. With the two compared states relaxed and with the full k-points, this state lies 151 meV per Cr or Mn atom below the state whose large Mn spins are parallel. The list leaves out further states, from −139 up."]}}